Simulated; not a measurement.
{"formula": "CuInO2", "space_group": "R-3m", "property": "the optical frequencies, with the atoms that move in each", "method": {"name": "lattice dynamics at Γ, starting from the crystal as relaxed in r²SCAN+rVV10", "program": "our DFT code", "run_in": "r²SCAN+rVV10", "as_run": ["Our DFT code calculated the vibrations at Γ from displacements in r²SCAN+rVV10, for the relaxed crystal."], "in_general": "The harmonic frequencies at the zone centre of the primitive cell are calculated in the ground state's own method and magnetic order, for a metal or an insulator. They leave out the longitudinal shift, anharmonicity and the rest of the zone, so they can't show that a crystal is stable. Against 15 or more crystals' measurements, r²SCAN's and HSE06's highest frequency was typically 2 or 3% off, more if soft. Our DFT code gives the force constants, or VASP the forces on displaced atoms, from which our own scripts take them. The scripts impose the crystal's symmetry and the acoustic sum rule, and find the modes."}, "notes": ["Our DFT code calculated the vibrations at Γ from displacements in r²SCAN+rVV10, for the relaxed crystal."], "structure": {"cell": {"a": 3.292, "c": 17.303}, "sites": [["Cu", "3a", 0, 0, 0], ["In", "3b", 0, 0, 0.5], ["O", "6c", 0, 0, 0.1055]], "relaxed_in": "r²SCAN+rVV10", "starting_structure": "a measured one from the Crystallography Open Database"}, "values": {"lowest_optical_vibration_at_Γ_in_cm⁻¹": 127, "highest_vibration_at_Γ_without_the_longitudinal_shift_in_cm⁻¹": 679}, "notes_on_the_results": {"notes": ["Optical vibrations at Γ in cm⁻¹, each with the element that has the largest share of its kinetic energy: 127 (×2, 68% Cu), 275 (48% Cu), 351 (×2, 100% O), 385 (×2, 83% O), 625 (77% O), 679 (100% O). In a polar crystal these are the transverse frequencies.", "Each element's frequency in cm⁻¹, if one of its atoms moved in every primitive cell, all in step, with the other atoms held, as a root mean square over sites and directions: Cu 222, In 177 and O 458. That leaves out the forces between an atom and its own copies, the nearest 3.3 Å away, so an atom that moved alone could be far faster. The root mean square of all the frequencies at Γ, with the three acoustic ones as zero, is 354 cm⁻¹."]}, "run_times": {"this_calculation": ["Our DFT code, r²SCAN+rVV10 finite-difference Γ-point phonons with their ground state (4 atoms, 500 k-points): 52 s on 16 vCPUs (AMD EPYC)."]}}